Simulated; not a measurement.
{"formula": "Cu3O2(AsF6)", "space_group": "C2/m", "property": "surface energy and work function", "of": {"face": "(1 1 0)", "terminations": ["O, with 2 Cu at 0.87 Å beneath it as cut", "F, with F at 1.06 Å and F at 1.14 Å beneath it as cut"]}, "method": {"name": "r²SCAN+rVV10 on a slab", "program": "dft", "known_error": "In our r²SCAN tests on four faces of Fe and Ni, work functions were 0.25 to 1.0 eV too low, and Fe's mean surface energy matched measurement; other magnets' are untested."}, "notes": ["The slab was started in the crystal's magnetic order, and no other was tried at the face.", "The surface stress is rough: in our test on one face of a metal, it went from 0.8 to 1.9 N/m with the mesh and the thickness.", "Layers, chains or molecules can stay where the learned potential left them, with forces under the limit, so the outer atoms' moves are unsure.", "The moments are sizes, for each element's outermost atoms, however deep those lie. Each is within a sphere whose radius is about 0.4 of its atom's shortest bond, so a change in that bond at the face changes the value by that alone.", "The slab's two sides differ, so its energy and stress are their means, and any pair of numbers is in the order of the terminations.", "The slab is bare and stoichiometric. A learned potential (PET-OMat) chose its cut and starting positions, from which r²SCAN+rVV10 relaxed it, with its middle held. A reconstruction may have been missed, and no other thickness was tried.", "The remaining notes are on the crystal's structure and ground state.", "r²SCAN binds monovalent Cu in oxides too weakly against divalent Cu and the metal, by about 0.1 eV for each Cu atom in our test against measurement. So it makes Cu₂O unstable against CuO and Cu, though the real one is stable.", "Without a U, r²SCAN+rVV10 can turn an insulating oxide or halide with moments into a metal.", "r²SCAN+rVV10 can give a metal moments that are too large, or that the real one lacks, and can choose the wrong order."], "caution": "Some of these results are doubtful; see the notes after them.", "values": {"mean_surface_energy_J_per_m2": 0.55, "work_function_eV": [5.87, 6.68], "mean_tensile_surface_stress_averaged_over_directions_N_per_m": 0.1, "outer_atoms_move_out_from_slab_middle_A": [{"O": -0.09}, {"F": 0.07}], "moment_within_spheres_of_topmost_atoms_μB": [{"Cu": 0.45}, {"Cu": 0.32}], "their_moment_within_spheres_in_the_crystal_μB": [{"Cu": 0.42}, {"Cu": 0.44}]}, "structure": {"cell": {"a": 10.561, "b": 6.107, "c": 5.088, "beta": 91.48}, "sites": [["Cu", "2a", 0, 0, 0], ["Cu", "4e", 0.25, 0.25, 0], ["As", "2d", 0, 0.5, 0.5], ["O", "4i", 0.1642, 0, 0.9465], ["F", "4i", 0.4138, 0, 0.1999], ["F", "8j", 0.1001, 0.2985, 0.3813]], "relaxed_in": "r²SCAN+rVV10", "starting_structure": "a calculated one from the Alexandria database", "slab": {"atoms": 36, "thickness_A": 15.9, "surface_cell": {"a": 5.09, "b": 6.1, "gamma": 91.3}}}, "ground_state": {"method": "r²SCAN+rVV10", "program": "dft", "energy_above_hull_meV_per_atom": 166, "magnetic_order": "ferromagnetic", "kind_of_order_is_decided_in_this_method": false}, "notes_on_the_results": {"notes": ["Relaxing forms new Cu–F bonds of 1.91 Å in place of severed ones.", "It moves Cu atoms by up to 1.8 Å, so the values are of a face that has rearranged, and may no longer end as it was cut.", "The cut breaks 3.2 Cu–O (1.79 Å) bonds per nm², besides 6.4 Cu–F (2.50 to 2.55 Å) contacts, for the two new faces together.", "Another cut of this face gives 0.53 J/m², as the mean of its two sides.", "The remaining notes are on the crystal's structure and ground state.", "The magnetic order is undecided, since the lowest states are too close to rank with confidence."]}, "run_times": {"this_property": ["The learned potential PET-OMat, first guess at the structure, which DFT may not use (12 atoms): 9 s on 4 vCPUs (AMD EPYC).", "The learned potential PET-OMat, screening and relaxations of candidate slabs, 3 runs (at most 96 atoms): from 4.0 min (1 face) to 12 min (13 faces) on 16 vCPUs (AMD EPYC), summing to 20 min.", "r²SCAN+rVV10 relaxation in a fixed cell, 4 runs (spin-polarised, cell with vacuum): from 64 s (36 atoms, 36 k-points, 7 steps) to 30 min (72 atoms, 24 k-points, 17 steps) on 16 vCPUs, summing to 49 min.", "r²SCAN+rVV10 single point, 8 runs (spin-polarised): from 59 s (12 atoms, 1,053 k-points) to 13 min (72 atoms, 55 k-points, cell with vacuum) on 16 vCPUs (Intel Xeon), summing to 34 min.", "Together these used 27 vCPU-hours.", "These runs were for 4 cuts of its faces together."]}}